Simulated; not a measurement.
{"material": "amorphous SiO₂/largely crystalline HfO₂ with an oxide layer of 50% Sn and 50% Sr", "family": "dipole layers between amorphous silica and largely crystalline hafnia", "design": {"dopant": "Sr", "codopant": "Sn", "share": 50}, "added_cations_1e14_per_cm2": {"Sn": 3.63, "Sr": 3.63}, "method": "Learned potentials made this structure. NEP89 quenched the two films, and PET-MAD relaxed them, and then, with every mass set to 25 u, melted the middle of the stack at 5000 K, held it at 3200 K for 4.5 ps, cooled it to 1400 K in 9 ps and then to 100 K, and relaxed it. r²SCAN at 500 eV (PAW, Γ point, dipole correction) then relaxed it for up to 12 steps, towards 0.12 eV/Å. Atoms tagged 0 stayed where the potentials put them, and those tagged 2 moved as one body. The undoped stacks' and crystalline oxides' values were calculated beforehand in the DFT code, with the same PAW files. A threshold shift is the vacuum step of a blank, which is the same stack with a layer of HfO₂, less this stack's.", "check_against_measurements": "This method missed its check: for six elements, differences between mean shifts were 0.32 V off, where 0.25 was allowed and predicting no change gives 0.44. That supports a large change's direction, and not its size. The other quantities are unchecked. No measured shift was compared for Sn. Measured with Sr alone, in other stacks: the most negative of five caps of unknown dose (Kirsch et al., Applied Physics Letters, 2008), whose shifts were 0.25 to 0.6 V in size (Sivasubramani et al., VLSI Symposium 2007).", "limits": "There is no silicon channel, gate metal or fixed charge, and the layer was put at the interface by hand. The potentials have no explicit long-range electrostatics. PET-MAD's energies favour large dipoles more than r²SCAN's do, so it probably exaggerates differences between layers. The slab's free faces can set its gap. The melt's height is fixed by an assumed volume for each oxide, which the added thickness mostly repeats.", "note": "This is one small glass. Its step scatters from glass to glass by 0.6 to 1.2 V, depending on the layer, so only the mean of many is a prediction. A state's shares are as the DFT code divides it among the atoms, and another division would give other shares.", "zero_of_the_shifts": "The blank only adds HfO₂ to HfO₂, which should shift nothing, yet its vacuum step lies 0.26 ± 0.05 V from that of the stack with no layer, for an unknown cause. So the zero of these shifts is unsure by about that much, and those from the blank were mostly more negative than the measured ones.", "threshold_shift_of_all_cells_V": {"mean": -0.624, "standard_error": 0.077, "cells": 123, "mean_from_the_stack_with_no_layer": -0.378}, "r2SCAN": {"vacuum_step_hafnia_less_silica_eV": -2.137, "slab_gap_eV": 2.53, "highest_filled_state_shares": {"Si": 0.04, "O": 0.94, "Hf": 0.0, "Sn": 0.0, "Sr": 0.01}, "lowest_empty_state_shares": {"Si": 0.03, "O": 0.58, "Hf": 0.06, "Sn": 0.3, "Sr": 0.03}, "threshold_shift_V": 0.536, "largest_force_left_eV_per_angstrom": 0.215, "dopants": {"Sn": {"effective_coordination_number": 4.62, "oxygen_bond_angstrom": 2.017, "share_of_its_oxygens_on_Si": 0.35, "share_of_its_oxygens_on_Hf": 0.47}, "Sr": {"effective_coordination_number": 4.74, "oxygen_bond_angstrom": 2.518, "share_of_its_oxygens_on_Si": 0.38, "share_of_its_oxygens_on_Hf": 0.5}}, "Si_O_Si_bridges": 43, "oxygens_on_one_Si": 10, "O_O_bonds": 0}, "structure_from_the_learned_potentials": {"cell_angstrom": [10.5, 10.5, 29.0], "elements": "Si Si Si Si O Si O O O O O O O O Si O Si O O O O Si Si O Si O Si Si O Si O Si O O Si O O Si Si O Si O O O Si O Si O O O O O O O O Si O O O Si O O O O O O Si O O O Si O O O O Hf Hf Hf O O Hf O Hf O Hf O O Hf O O Hf Hf O O Hf Hf O O Hf Hf O O O O Hf O O Hf O Hf O O Hf O O O O O O O Hf O O O O Hf Hf O O O O O Hf Hf O O O O O O O O Hf Hf O O Sn O O Sn Sr O Sr Sr O O O O O Sr O O Sn Sn", "tags": "10110101010010101001100110010000001010010001110011011111001011010101111012222222211112211112212111111122111221212121221211121121221112221212222211111111111111111111", "positions_angstrom": [[5.539, 10.008, 11.944], [0.029, 0.477, 6.144], [1.913, 2.393, 12.493], [1.217, 1.168, 9.776], [0.359, 4.674, 5.505], [9.113, 2.604, 10.918], [9.82, 3.483, 7.527], [8.286, 1.293, 11.464], [0.684, 6.24, 7.715], [5.737, 0.957, 12.583], [0.181, 1.954, 5.493], [3.672, 9.9, 7.797], [0.175, 7.405, 9.936], [10.15, 7.222, 5.516], [4.531, 3.917, 9.42], [7.643, 7.976, 5.594], [10.337, 6.069, 9.058], [6.54, 6.491, 7.392], [8.519, 3.264, 5.224], [4.767, 10.013, 10.475], [1.295, 8.346, 12.095], [5.299, 6.483, 8.404], [2.772, 0.63, 7.195], [0.518, 6.713, 16.303], [8.463, 10.201, 11.419], [7.267, 3.893, 7.447], [9.726, 9.904, 8.665], [10.198, 8.089, 15.929], [4.418, 3.445, 7.896], [9.18, 8.419, 6.021], [9.658, 9.838, 5.345], [4.358, 3.107, 6.326], [4.987, 6.878, 5.314], [2.139, 1.494, 8.423], [1.834, 4.766, 10.716], [1.559, 10.446, 6.353], [7.088, 9.435, 11.84], [0.732, 6.16, 6.085], [6.57, 6.749, 5.804], [5.166, 7.984, 8.994], [3.713, 6.039, 5.976], [9.44, 8.628, 7.64], [3.912, 6.239, 7.58], [5.247, 2.871, 10.393], [4.075, 9.152, 9.255], [2.311, 6.272, 11.031], [8.556, 4.02, 8.402], [9.779, 0.637, 7.589], [5.655, 2.976, 17.621], [10.161, 8.24, 14.304], [2.232, 6.563, 5.583], [10.426, 2.085, 10.064], [5.356, 5.332, 9.524], [9.745, 9.919, 12.439], [8.197, 3.223, 9.724], [0.493, 9.153, 13.206], [7.074, 5.351, 5.154], [8.817, 5.601, 8.725], [0.367, 3.239, 16.498], [9.993, 3.36, 5.916], [0.466, 4.827, 9.873], [2.015, 1.33, 11.209], [3.708, 4.437, 5.628], [0.643, 10.149, 9.477], [3.584, 1.677, 6.237], [1.552, 3.914, 12.028], [7.146, 3.866, 5.822], [2.996, 4.067, 9.873], [2.694, 8.518, 9.815], [8.651, 9.792, 9.849], [1.62, 7.691, 10.677], [5.812, 2.971, 5.592], [7.555, 5.433, 16.024], [0.722, 6.634, 23.794], [7.726, 6.634, 23.786], [4.225, 0.015, 22.316], [5.974, 2.68, 23.416], [7.725, 0.017, 22.318], [5.975, 4.15, 22.024], [9.477, 6.679, 21.831], [9.474, 2.679, 23.423], [2.245, 5.584, 18.178], [4.292, 9.442, 18.376], [9.352, 5.029, 18.284], [0.89, 9.579, 18.451], [5.976, 6.678, 21.831], [9.475, 4.15, 22.032], [4.2, 4.347, 18.381], [8.031, 7.956, 19.455], [4.089, 5.501, 20.098], [9.364, 1.437, 19.766], [7.725, 5.265, 22.313], [7.721, 3.827, 23.844], [3.133, 7.578, 14.766], [0.725, 5.267, 22.319], [7.538, 4.218, 17.479], [4.343, 2.833, 19.889], [5.943, 0.373, 18.109], [7.741, 9.429, 17.892], [2.576, 1.683, 19.672], [4.708, 9.147, 13.064], [4.26, 8.001, 19.852], [2.471, 1.43, 21.834], [2.474, 9.403, 22.032], [0.708, 4.11, 18.167], [0.789, 0.247, 20.188], [2.555, 8.149, 18.007], [0.723, 0.017, 22.319], [5.976, 1.427, 21.833], [6.144, 6.925, 19.678], [2.471, 6.681, 21.835], [6.031, 8.249, 18.05], [4.225, 5.266, 22.315], [9.513, 0.08, 18.259], [4.226, 6.632, 23.789], [7.842, 2.663, 19.204], [9.474, 9.402, 22.027], [4.226, 3.825, 23.842], [4.263, 0.295, 20.123], [5.976, 9.399, 22.027], [6.029, 1.685, 19.678], [7.644, 0.271, 20.188], [7.675, 5.568, 20.278], [0.724, 1.385, 23.794], [0.754, 5.478, 20.217], [9.428, 6.502, 19.737], [2.474, 2.679, 23.419], [0.523, 2.649, 19.517], [7.723, 9.076, 23.844], [0.722, 9.077, 23.844], [0.528, 7.929, 19.528], [4.408, 9.173, 16.367], [2.432, 6.874, 19.762], [2.473, 7.93, 23.42], [4.225, 9.074, 23.843], [0.725, 3.827, 23.846], [6.126, 4.02, 13.534], [7.725, 1.384, 23.793], [7.512, 10.391, 16.1], [4.224, 1.383, 23.788], [2.475, 4.152, 22.03], [9.474, 1.43, 21.837], [5.975, 7.928, 23.416], [9.474, 7.928, 23.417], [2.626, 3.045, 18.076], [1.635, 10.016, 14.02], [2.508, 6.767, 16.42], [2.552, 0.247, 18.226], [7.77, 2.662, 16.061], [6.173, 1.38, 16.224], [2.75, 2.968, 15.407], [9.297, 3.57, 12.129], [8.383, 4.316, 14.059], [5.767, 6.938, 15.807], [3.892, 5.265, 16.373], [1.043, 2.1, 13.804], [8.787, 8.123, 16.734], [5.994, 5.484, 18.255], [0.521, 9.399, 16.473], [9.934, 1.189, 15.43], [4.416, 1.105, 15.312], [3.441, 2.596, 13.054], [3.559, 9.613, 14.62], [5.278, 2.812, 12.343]]}, "structure_after_r2SCAN": {"cell_angstrom": [10.5, 10.5, 29.0], "elements": "Si Si Si Si O Si O O O O O O O O Si O Si O O O O Si Si O Si O Si Si O Si O Si O O Si O O Si Si O Si O O O Si O Si O O O O O O O O Si O O O Si O O O O O O Si O O O Si O O O O Hf Hf Hf O O Hf O Hf O Hf O O Hf O O Hf Hf O O Hf Hf O O Hf Hf O O O O Hf O O Hf O Hf O O Hf O O O O O O O Hf O O O O Hf Hf O O O O O Hf Hf O O O O O O O O Hf Hf O O Sn O O Sn Sr O Sr Sr O O O O O Sr O O Sn Sn", "tags": "10110101010010101001100110010000001010010001110011011111001011010101111012222222211112211112212111111122111221212121221211121121221112221212222211111111111111111111", "positions_angstrom": [[5.416, 9.856, 11.911], [0.029, 0.477, 6.144], [1.831, 2.277, 12.375], [1.211, 1.125, 9.737], [0.359, 4.674, 5.505], [9.08, 2.582, 10.906], [9.82, 3.483, 7.527], [8.255, 1.28, 11.538], [0.684, 6.24, 7.715], [5.572, 0.781, 12.661], [0.181, 1.954, 5.493], [3.672, 9.9, 7.797], [0.145, 7.368, 9.937], [10.15, 7.222, 5.516], [4.551, 3.907, 9.418], [7.643, 7.976, 5.594], [10.339, 6.037, 9.048], [6.54, 6.491, 7.392], [8.519, 3.264, 5.224], [4.667, 9.994, 10.449], [1.372, 8.557, 11.889], [5.299, 6.483, 8.404], [2.772, 0.63, 7.195], [0.176, 5.942, 15.686], [8.374, 10.177, 11.41], [7.267, 3.893, 7.447], [9.726, 9.904, 8.665], [9.914, 7.367, 15.409], [4.418, 3.445, 7.896], [9.18, 8.419, 6.021], [9.658, 9.838, 5.345], [4.358, 3.107, 6.326], [4.987, 6.878, 5.314], [2.139, 1.494, 8.423], [1.82, 4.742, 10.728], [1.559, 10.446, 6.353], [6.997, 9.396, 11.777], [0.732, 6.16, 6.085], [6.57, 6.749, 5.804], [5.206, 7.985, 8.999], [3.713, 6.039, 5.976], [9.44, 8.628, 7.64], [3.912, 6.239, 7.58], [5.232, 2.804, 10.371], [4.061, 9.109, 9.205], [2.222, 6.254, 11.126], [8.556, 4.02, 8.402], [9.779, 0.637, 7.589], [5.22, 2.256, 17.197], [10.052, 7.705, 13.818], [2.232, 6.563, 5.583], [10.41, 1.998, 10.124], [5.385, 5.317, 9.516], [9.593, 9.807, 12.492], [8.191, 3.135, 9.668], [0.366, 8.92, 13.062], [7.074, 5.351, 5.154], [8.817, 5.601, 8.725], [-0.096, 2.518, 16.163], [9.993, 3.36, 5.916], [0.485, 4.787, 9.835], [2.105, 1.28, 11.089], [3.708, 4.437, 5.628], [0.659, 10.1, 9.443], [3.584, 1.677, 6.237], [1.529, 3.828, 11.995], [7.146, 3.866, 5.822], [3.039, 4.115, 9.915], [2.702, 8.357, 9.65], [8.645, 9.827, 9.849], [1.619, 7.657, 10.593], [5.812, 2.971, 5.592], [7.093, 4.773, 15.845], [0.308, 5.816, 23.445], [7.311, 5.815, 23.438], [3.811, -0.804, 21.967], [5.56, 1.861, 23.068], [7.31, -0.802, 21.969], [5.56, 3.332, 21.675], [9.062, 5.86, 21.482], [9.059, 1.861, 23.074], [1.819, 4.815, 17.76], [3.942, 8.616, 18.01], [8.97, 4.263, 17.93], [0.506, 8.76, 18.111], [5.561, 5.859, 21.482], [9.061, 3.332, 21.684], [3.776, 3.565, 18.049], [7.758, 7.132, 18.942], [3.54, 4.606, 19.785], [8.932, 0.575, 19.405], [7.311, 4.446, 21.964], [7.306, 3.009, 23.495], [2.776, 6.953, 14.362], [0.31, 4.448, 21.97], [7.089, 3.504, 17.226], [3.959, 1.992, 19.502], [5.581, -0.386, 17.716], [7.39, 8.54, 17.277], [2.173, 0.857, 19.332], [4.59, 8.825, 12.87], [3.885, 7.135, 19.473], [2.057, 0.612, 21.485], [2.059, 8.584, 21.684], [0.303, 3.317, 17.87], [0.372, -0.585, 19.841], [2.183, 7.355, 17.629], [0.308, -0.801, 21.97], [5.562, 0.609, 21.484], [5.83, 6.188, 19.322], [2.056, 5.863, 21.486], [5.694, 7.516, 17.766], [3.81, 4.447, 21.966], [9.073, -0.809, 17.913], [3.812, 5.813, 23.44], [7.428, 1.831, 18.845], [9.059, 8.583, 21.678], [3.811, 3.006, 23.493], [3.874, -0.543, 19.774], [5.561, 8.581, 21.678], [5.641, 0.839, 19.35], [7.228, -0.52, 19.898], [7.303, 4.786, 19.929], [0.31, 0.566, 23.445], [0.371, 4.63, 19.856], [9.067, 5.695, 19.398], [2.06, 1.86, 23.07], [0.081, 1.804, 19.158], [7.309, 8.257, 23.495], [0.307, 8.258, 23.496], [0.171, 7.1, 19.18], [4.134, 8.338, 16.042], [2.054, 6.044, 19.396], [2.059, 7.111, 23.072], [3.811, 8.256, 23.494], [0.31, 3.009, 23.498], [6.085, 3.951, 13.336], [7.31, 0.566, 23.444], [7.194, 9.745, 15.655], [3.809, 0.564, 23.439], [2.06, 3.333, 21.681], [9.059, 0.612, 21.488], [5.56, 7.109, 23.068], [9.059, 7.11, 23.068], [2.182, 2.262, 17.795], [1.392, 9.673, 14.113], [2.167, 6.028, 16.002], [2.153, -0.543, 17.872], [7.415, 1.996, 15.773], [5.839, 0.691, 15.902], [2.343, 2.036, 15.288], [9.233, 3.638, 12.035], [8.621, 3.899, 14.181], [5.262, 5.738, 14.658], [3.491, 4.488, 15.964], [0.797, 1.796, 13.48], [8.412, 7.352, 16.022], [5.536, 4.673, 18.065], [0.156, 8.592, 16.162], [9.47, 0.54, 15.059], [4.063, 0.34, 15.094], [3.325, 2.445, 13.075], [3.307, 8.977, 14.388], [5.153, 2.643, 12.307]]}, "run_times": ["melt and quench of 2 cells with the learned potential PET-MAD, 64 runs (164 atoms): 2,154 to 6,388 s each on 4 vCPUs (AMD EPYC, Intel Xeon).", "r²SCAN relaxation, 127 runs (164 atoms): 113 to 1,072 s each on 16 vCPUs (AMD EPYC, Intel Xeon).", "HSE06 single point, 3 runs (164 atoms): 432 to 1,224 s each on 16 vCPUs (AMD EPYC, Intel Xeon)."]}